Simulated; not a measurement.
{"material": "amorphous SiO₂/largely crystalline HfO₂ with an oxide layer of 75% Be and 25% Y", "family": "dipole layers between amorphous silica and largely crystalline hafnia", "design": {"dopant": "Be", "codopant": "Y", "share": 25}, "added_cations_1e14_per_cm2": {"Be": 5.44, "Y": 1.81}, "method": "Learned potentials made this structure. NEP89 quenched the two films, and PET-MAD relaxed them, and then, with every mass set to 25 u, melted the middle of the stack at 5000 K, held it at 3200 K for 4.5 ps, cooled it to 1400 K in 9 ps and then to 100 K, and relaxed it. r²SCAN at 500 eV (PAW, Γ point, dipole correction) then relaxed it for up to 12 steps, towards 0.12 eV/Å. Atoms tagged 0 stayed where the potentials put them, and those tagged 2 moved as one body. The undoped stacks' and crystalline oxides' values were calculated beforehand in the DFT code, with the same PAW files. A threshold shift is the vacuum step of a blank, which is the same stack with a layer of HfO₂, less this stack's.", "check_against_measurements": "This method missed its check: for six elements, differences between mean shifts were 0.32 V off, where 0.25 was allowed and predicting no change gives 0.44. That supports a large change's direction, and not its size. The other quantities are unchecked. No measured shift was compared for Be. Measured with Y alone, in other stacks: −0.14 V for 0.1 nm of its oxide, and −0.22 V for 0.7 nm (Zheng et al., IEEE Transactions on Electron Devices, 2022).", "limits": "There is no silicon channel, gate metal or fixed charge, and the layer was put at the interface by hand. The potentials have no explicit long-range electrostatics. PET-MAD's energies favour large dipoles more than r²SCAN's do, so it probably exaggerates differences between layers. The slab's free faces can set its gap. The melt's height is fixed by an assumed volume for each oxide, which the added thickness mostly repeats.", "note": "This is one small glass. Its step scatters from glass to glass by 0.6 to 1.2 V, depending on the layer, so only the mean of many is a prediction. A state's shares are as the DFT code divides it among the atoms, and another division would give other shares.", "zero_of_the_shifts": "The blank only adds HfO₂ to HfO₂, which should shift nothing, yet its vacuum step lies 0.26 ± 0.05 V from that of the stack with no layer, for an unknown cause. So the zero of these shifts is unsure by about that much, and those from the blank were mostly more negative than the measured ones. This layer's mean shift is negative from the blank and positive from the stack with no layer, so the calculation doesn't show which way it moves a threshold.", "threshold_shift_of_all_cells_V": {"mean": -0.084, "standard_error": 0.073, "cells": 128, "mean_from_the_stack_with_no_layer": 0.18}, "r2SCAN": {"vacuum_step_hafnia_less_silica_eV": -1.798, "slab_gap_eV": 4.229, "highest_filled_state_shares": {"Si": 0.03, "O": 0.94, "Hf": 0.0, "Y": 0.0, "Be": 0.02}, "lowest_empty_state_shares": {"Si": 0.01, "O": 0.48, "Hf": 0.3, "Y": 0.2, "Be": 0.02}, "threshold_shift_V": 0.182, "largest_force_left_eV_per_angstrom": 0.157, "dopants": {"Be": {"effective_coordination_number": 3.09, "oxygen_bond_angstrom": 1.561, "share_of_its_oxygens_on_Si": 0.56, "share_of_its_oxygens_on_Hf": 0.56}, "Y": {"effective_coordination_number": 4.34, "oxygen_bond_angstrom": 2.247, "share_of_its_oxygens_on_Si": 0.11, "share_of_its_oxygens_on_Hf": 0.89}}, "Si_O_Si_bridges": 43, "oxygens_on_one_Si": 10, "O_O_bonds": 0}, "structure_from_the_learned_potentials": {"cell_angstrom": [10.5, 10.5, 28.0], "elements": "Si O Si O O O O O O Si O O O O Si Si O Si O Si O O O O Si O Si Si O O Si O O Si Si Si O O O Si O Si O O O Si Si Si Si O O O O O O O O O O O Si Si O O Si O O Si O O O O Hf O O O O O O O O O O O Hf Hf Hf O Hf O O O O O Hf Hf O O Hf O Hf O O O Hf O O O O Hf Hf O O Hf O O O O Hf Hf O O Hf Hf O O Hf O O Hf O O O Hf Hf O O O Hf O Hf O Hf O Y Be Be O O O O O Be Y Be O O Be O O Be", "tags": "11101010110010101110000110000110000010011010110111100110111000100001110011112122211211121222111221212222121122212221211121121112211112211221222211111111111111111", "positions_angstrom": [[6.029, 1.187, 12.396], [10.083, 1.337, 10.268], [2.26, 8.531, 11.643], [9.895, 1.526, 6.18], [7.428, 1.686, 11.733], [2.95, 8.216, 5.457], [4.589, 1.915, 12.223], [3.954, 6.67, 8.882], [9.79, 2.665, 12.536], [7.339, 0.897, 15.116], [7.539, 0.433, 5.411], [5.524, 9.154, 5.382], [1.357, 7.171, 11.685], [8.316, 4.594, 7.823], [6.652, 9.129, 10.942], [4.426, 3.384, 8.705], [2.816, 3.871, 12.336], [7.208, 4.64, 8.972], [2.141, 2.088, 10.551], [0.412, 2.685, 6.722], [1.203, 8.597, 7.369], [1.874, 0.763, 8.347], [1.94, 2.366, 6.306], [7.292, 6.071, 9.779], [8.159, 5.323, 11.008], [10.326, 4.081, 6.158], [7.068, 9.426, 5.853], [8.041, 10.284, 8.452], [0.317, 2.795, 8.351], [5.532, 8.484, 9.979], [0.098, 10.111, 13.207], [9.375, 7.399, 7.403], [2.1, 6.208, 6.952], [9.219, 7.242, 5.785], [4.06, 9.236, 6.112], [2.875, 1.327, 7.157], [9.29, 0.094, 12.399], [3.12, 4.274, 8.377], [8.546, 5.795, 5.46], [9.116, 1.545, 11.623], [5.835, 10.124, 11.993], [1.636, 7.568, 6.179], [7.477, 8.112, 11.814], [5.764, 4.244, 8.352], [7.871, 3.852, 10.282], [3.417, 2.752, 11.38], [8.265, 1.59, 6.288], [4.18, 8.256, 9.163], [0.44, 6.651, 10.439], [4.484, 3.242, 10.275], [7.61, 10.045, 9.976], [0.289, 7.352, 5.252], [3.415, 0.221, 6.113], [9.734, 5.74, 10.933], [2.966, 8.77, 10.187], [9.588, 9.929, 8.116], [7.642, 5.551, 12.495], [6.129, 1.283, 14.083], [7.857, 9.869, 15.223], [7.849, 1.303, 7.867], [10.303, 8.498, 8.166], [2.657, 5.803, 8.426], [1.42, 5.857, 9.448], [7.112, 9.356, 7.485], [8.732, 4.411, 6.279], [4.313, 8.902, 7.663], [8.168, 8.371, 5.251], [0.967, 1.73, 9.434], [1.296, 9.737, 12.157], [10.444, 8.013, 9.696], [4.19, 2.051, 7.803], [7.878, 3.098, 5.786], [5.92, 7.335, 15.386], [9.978, 3.658, 14.992], [0.731, 5.802, 19.091], [10.143, 8.874, 14.142], [0.812, 4.214, 22.748], [3.912, 8.366, 18.22], [4.314, 4.214, 22.748], [0.813, 9.463, 22.748], [9.565, 1.804, 20.739], [4.762, 0.527, 18.773], [7.613, 7.498, 14.352], [7.814, 9.462, 22.748], [7.951, 9.775, 17.479], [2.459, 1.192, 15.042], [5.81, 7.451, 18.705], [4.315, 9.462, 22.748], [2.484, 6.85, 18.618], [6.064, 9.78, 20.928], [6.062, 1.807, 20.739], [9.565, 9.779, 20.928], [6.261, 6.341, 17.083], [7.757, 8.301, 18.854], [0.553, 4.744, 16.266], [2.563, 8.312, 22.319], [4.31, 7.022, 22.686], [4.42, 8.695, 15.109], [9.565, 3.063, 22.321], [6.761, 1.039, 16.669], [4.314, 5.647, 21.218], [7.816, 4.213, 22.749], [7.816, 7.021, 22.689], [4.315, 1.773, 22.695], [9.558, 7.046, 18.612], [2.564, 4.532, 20.93], [4.321, 6.004, 19.103], [1.483, 5.211, 14.386], [9.565, 4.527, 20.926], [6.064, 3.062, 22.322], [9.565, 8.312, 22.32], [7.767, 0.56, 19.077], [0.814, 7.021, 22.692], [4.315, 0.4, 21.223], [2.558, 7.058, 20.735], [5.653, 3.57, 17.609], [0.815, 1.772, 22.694], [6.09, 8.885, 17.029], [7.483, 4.698, 17.432], [0.64, 9.813, 17.577], [2.566, 1.81, 20.74], [4.163, 1.389, 16.196], [9.875, 2.052, 18.584], [2.564, 3.064, 22.323], [0.754, 0.586, 19.088], [0.949, 8.266, 18.733], [4.342, 10.058, 17.059], [6.065, 4.53, 20.93], [6.065, 7.055, 20.736], [6.243, 1.914, 18.602], [9.551, 8.542, 17.103], [3.335, 0.195, 13.752], [8.088, 3.048, 18.416], [7.815, 0.397, 21.221], [0.814, 5.649, 21.219], [2.278, 10.111, 16.488], [9.376, 5.644, 16.995], [7.814, 1.771, 22.69], [0.816, 0.4, 21.222], [9.595, 0.631, 17.169], [7.816, 5.646, 21.219], [9.567, 7.055, 20.737], [6.064, 8.312, 22.318], [2.565, 9.784, 20.931], [2.733, 6.853, 14.628], [7.597, 7.018, 12.828], [3.934, 9.339, 13.732], [8.502, 1.896, 14.703], [2.826, 3.146, 14.846], [4.675, 5.863, 14.884], [0.57, 3.227, 17.566], [7.208, 4.098, 15.491], [9.994, 2.288, 14.015], [5.0, 3.42, 15.491], [8.459, 3.44, 14.941], [2.011, 6.307, 16.706], [7.833, 5.813, 19.116], [8.66, 8.705, 14.514], [3.342, 8.221, 12.84], [0.556, 0.938, 14.174], [2.243, 4.059, 13.702]]}, "structure_after_r2SCAN": {"cell_angstrom": [10.5, 10.5, 28.0], "elements": "Si O Si O O O O O O Si O O O O Si Si O Si O Si O O O O Si O Si Si O O Si O O Si Si Si O O O Si O Si O O O Si Si Si Si O O O O O O O O O O O Si Si O O Si O O Si O O O O Hf O O O O O O O O O O O Hf Hf Hf O Hf O O O O O Hf Hf O O Hf O Hf O O O Hf O O O O Hf Hf O O Hf O O O O Hf Hf O O Hf Hf O O Hf O O Hf O O O Hf Hf O O O Hf O Hf O Hf O Y Be Be O O O O O Be Y Be O O Be O O Be", "tags": "11101010110010101110000110000110000010011010110111100110111000100001110011112122211211121222111221212222121122212221211121121112211112211221222211111111111111111", "positions_angstrom": [[6.184, 0.941, 12.252], [10.132, 1.238, 10.212], [2.355, 8.59, 11.567], [9.895, 1.526, 6.18], [7.53, 1.532, 11.578], [2.95, 8.216, 5.457], [4.752, 1.441, 11.732], [3.954, 6.67, 8.882], [9.838, 2.629, 12.431], [7.507, 0.85, 14.952], [7.539, 0.433, 5.411], [5.524, 9.154, 5.382], [1.428, 7.245, 11.647], [8.316, 4.594, 7.823], [6.797, 8.919, 10.9], [4.426, 3.384, 8.705], [3.119, 3.233, 12.689], [7.219, 4.596, 8.975], [2.16, 2.049, 10.535], [0.412, 2.685, 6.722], [1.203, 8.597, 7.369], [1.874, 0.763, 8.347], [1.94, 2.366, 6.306], [7.31, 6.007, 9.804], [8.228, 5.251, 10.989], [10.326, 4.081, 6.158], [7.068, 9.426, 5.853], [8.041, 10.284, 8.452], [0.317, 2.795, 8.351], [5.602, 8.369, 9.97], [0.29, 10.148, 13.152], [9.375, 7.399, 7.403], [2.1, 6.208, 6.952], [9.219, 7.242, 5.785], [4.06, 9.236, 6.112], [2.875, 1.327, 7.157], [9.418, 0.051, 12.402], [3.12, 4.274, 8.377], [8.546, 5.795, 5.46], [9.197, 1.462, 11.559], [6.074, 9.824, 12.088], [1.636, 7.568, 6.179], [7.721, 7.906, 11.674], [5.764, 4.244, 8.352], [7.925, 3.79, 10.252], [3.534, 2.473, 11.336], [8.265, 1.59, 6.288], [4.238, 8.238, 9.14], [0.473, 6.68, 10.443], [4.43, 3.328, 10.302], [7.65, 9.954, 9.964], [0.289, 7.352, 5.252], [3.415, 0.221, 6.113], [9.789, 5.735, 10.936], [3.041, 8.826, 10.117], [9.588, 9.929, 8.116], [7.745, 5.422, 12.501], [6.293, 1.14, 13.905], [8.123, 9.852, 15.065], [7.849, 1.303, 7.867], [10.303, 8.498, 8.166], [2.657, 5.803, 8.426], [1.436, 5.861, 9.462], [7.112, 9.356, 7.485], [8.732, 4.411, 6.279], [4.313, 8.902, 7.663], [8.168, 8.371, 5.251], [0.986, 1.714, 9.406], [1.444, 9.843, 12.046], [10.454, 8.025, 9.697], [4.19, 2.051, 7.803], [7.878, 3.098, 5.786], [6.174, 7.363, 15.245], [10.143, 3.678, 14.816], [1.082, 5.765, 18.925], [10.439, 8.868, 14.079], [1.154, 4.163, 22.559], [4.215, 8.348, 17.967], [4.656, 4.163, 22.559], [1.155, 9.412, 22.56], [9.907, 1.754, 20.55], [5.072, 0.488, 18.599], [7.902, 7.465, 14.254], [8.156, 9.411, 22.559], [8.257, 9.717, 17.31], [2.656, 1.277, 14.972], [6.122, 7.418, 18.515], [4.657, 9.411, 22.559], [2.811, 6.831, 18.422], [6.406, 9.729, 20.74], [6.404, 1.756, 20.55], [9.907, 9.728, 20.739], [6.572, 6.298, 16.899], [8.068, 8.257, 18.677], [0.933, 4.597, 16.025], [2.905, 8.261, 22.13], [4.652, 6.971, 22.497], [4.738, 8.775, 14.921], [9.907, 3.012, 22.132], [6.92, 0.923, 16.519], [4.656, 5.596, 21.029], [8.158, 4.162, 22.56], [8.158, 6.97, 22.5], [4.657, 1.722, 22.506], [9.912, 6.976, 18.412], [2.906, 4.48, 20.741], [4.645, 5.982, 18.91], [1.697, 5.302, 14.084], [9.907, 4.476, 20.737], [6.406, 3.011, 22.133], [9.907, 8.26, 22.131], [8.107, 0.529, 18.892], [1.156, 6.97, 22.504], [4.658, 0.349, 21.034], [2.9, 7.007, 20.546], [5.953, 3.585, 17.566], [1.157, 1.721, 22.505], [6.391, 8.832, 16.854], [7.869, 4.682, 17.243], [0.945, 9.768, 17.388], [2.908, 1.759, 20.552], [4.395, 1.509, 16.041], [10.154, 1.965, 18.402], [2.906, 3.013, 22.134], [1.063, 0.516, 18.901], [1.274, 8.227, 18.539], [4.675, 10.105, 16.837], [6.407, 4.479, 20.742], [6.407, 7.004, 20.548], [6.555, 1.889, 18.439], [9.856, 8.48, 16.927], [3.542, 0.276, 13.687], [8.391, 2.984, 18.176], [8.157, 0.346, 21.032], [1.156, 5.598, 21.03], [2.577, 10.159, 16.311], [9.731, 5.572, 16.846], [8.156, 1.72, 22.502], [1.158, 0.349, 21.033], [9.892, 0.56, 16.977], [8.158, 5.596, 21.03], [9.909, 7.004, 20.548], [6.406, 8.261, 22.13], [2.907, 9.732, 20.742], [2.91, 6.929, 14.477], [7.842, 6.901, 12.779], [4.185, 9.423, 13.568], [8.635, 1.914, 14.622], [2.665, 3.356, 15.217], [4.849, 5.925, 14.792], [0.823, 3.14, 17.405], [7.358, 4.112, 15.339], [10.134, 2.275, 13.903], [5.12, 3.664, 15.589], [8.599, 3.48, 14.718], [2.279, 6.256, 16.525], [8.163, 5.767, 18.934], [8.939, 8.68, 14.404], [3.464, 8.311, 12.74], [0.733, 0.983, 14.092], [2.412, 3.998, 13.767]]}, "run_times": ["melt and quench of 2 cells with the learned potential PET-MAD, 64 runs (161 atoms): 2,073 to 7,025 s each on 4 vCPUs (AMD EPYC, Intel Xeon).", "r²SCAN relaxation, 128 runs (161 atoms): 112 to 794 s each on 16 vCPUs (AMD EPYC, Intel Xeon).", "HSE06 single point, 4 runs (161 atoms): 350 to 705 s each on 16 vCPUs (AMD EPYC, Intel Xeon)."]}